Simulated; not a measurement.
{"formula": "AuNb4Te8", "space_group": "R-3m", "property": "magnetic ground state among collinear orders", "method": {"name": "r²SCAN+rVV10", "program": "dft", "known_error": "On metals with no moment on V to Ni or in an f shell in our tests, it told rightly whether a magnet has a net moment or is an antiferromagnet in 4 of 7, gave moments to 7 of 18 that have no magnetic order, and made weak magnets' moments several times too large. Its competing phases and elements may have used any of our builds. Put on one zero, their energies agreed within 0.13 meV per atom in nine of ten, but about one magnetic run in fifty ended in another state."}, "notes": ["The moments are spins alone, and a site's is that within a sphere whose radius is about 0.4 of its atom's shortest bond.", "A label such as Nb1 counts that element's sites, in the structure's order.", "The values with spin–orbit coupling rest on a further run, with no atom moved and the spins started along c. All the others leave it out."], "caution": "Some of these results are doubtful; see the notes after them.", "values": {"magnetic_order": "ferromagnetic", "kind_of_order_is_decided_in_this_method": false, "net_moment_μB_per_formula_unit": 1.15, "magnetisation_T": 0.037, "site_moments_μB": {"Nb1": 0.16, "Nb2": 0.23}, "spin_polarisation_at_fermi_level_percent": -2, "with_spin_orbit": {"sizes_of_spin_moments_μB": {"Nb": {"from": 0.21, "to": 0.31}}, "net_spin_moment_μB_per_formula_unit": 1.61}, "without_it_on_the_same_k_points": {"sizes_of_spin_moments_μB": {"Nb": {"from": 0.22, "to": 0.32}}, "net_spin_moment_μB_per_formula_unit": 1.66}, "list_of_orders": [{"order": "another order (0.2 μB on only 3/4 of the Nb)", "energy_meV_per_magnetic_atom": -1.0}, {"order": "parallel spins (0.2 μB on only 3/4 of the Nb)", "energy_meV_per_magnetic_atom": 0}, {"order": "no moments", "energy_meV_per_magnetic_atom": 0.9}]}, "structure": {"cell": {"a": 7.347, "c": 23.03}, "sites": [["Au", "3a", 0, 0, 0], ["Nb", "3b", 0, 0, 0.5], ["Nb", "9d", 0.5, 0, 0.5], ["Te", "6c", 0, 0, 0.247], ["Te", "18h", 0.1657, 0.8343, 0.0871]], "relaxed_in": "r²SCAN+rVV10", "starting_structure": "a calculated one from the Alexandria database"}, "ground_state": {"method": "r²SCAN+rVV10", "program": "dft", "energy_above_hull_meV_per_atom": 128}, "notes_on_the_results": {"notes": ["By their coarse meshes of k-points, the list's energies can be several meV off.", "The polarisation is averaged over about 0.1 eV, and is negative since it favours the minority spin.", "The magnetic order is undecided, since the lowest states are too close to rank with confidence. One of them has opposed spins and no net moment, and the values are for another. DFT often gives a metal weak moments that the real one lacks, so this one's may not be real.", "This is the lowest state found from six collinear starts. The list's distances and energies, per Nb, are from rougher runs with fewer k-points, on the structure relaxed from parallel spins. With the full k-points, and relaxed only where that promised a gain, the best other state lies 0.5 meV per Nb higher.", "Its states at the Fermi level have no value with spin–orbit coupling, since the ground state and the further runs with it and without it don't all have the same net moment, which may or may not be the coupling's doing."]}}